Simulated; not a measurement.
{"formula": "Gd2CoSiI2", "space_group": "P3m1", "property": "relaxed structure and formation energy", "method": {"name": "r²SCAN+rVV10", "program": "dft", "known_error": "On layered crystals in our tests, it missed measured formation enthalpies by 0.08 eV per atom and volumes by 1.9% on average. Its competing phases and elements may have used any of our builds. Put on one zero, their energies agreed within 0.13 meV per atom in nine of ten, but about one magnetic run in fifty ended in another state."}, "notes": ["The values with spin–orbit coupling rest on a further run, with no atom moved and the spins started along c. All the others leave it out.", "The hull is built from a list of measured and predicted phases of these elements, in the same method. Most of those were relaxed by a learned potential and then loosely by DFT, which in a few left the potential's cell as it was.", "In our tests the cohesive energies of 22 transition metals missed by 0.4 eV per atom on average, and a compound carries its elements' errors in proportion.", "The states at the Fermi level are averaged over about 0.1 eV.", "A label such as Gd1 counts that element's sites, in the structure's order.", "Our list of phases has no other structure of this formula, so none was compared.", "Without a U, r²SCAN+rVV10 can turn an insulating oxide or halide with moments into a metal.", "r²SCAN+rVV10 can give a metal moments that are too large, or that the real one lacks, and can choose the wrong order."], "caution": "Some of these results are doubtful; see the notes after them.", "structure": {"cell": {"a": 4.027, "c": 11.578}, "sites": [["Gd", "1a", 0, 0, 0], ["Gd", "1a", 0, 0, 0.3308], ["Co", "1b", "1/3", "2/3", 0.162], ["Si", "1c", "2/3", "1/3", 0.1688], ["I", "1b", "1/3", "2/3", 0.5156], ["I", "1c", "2/3", "1/3", 0.8158]], "relaxed_in": "r²SCAN+rVV10", "before_relaxation": {"source": "a calculated one from the Open Quantum Materials Database", "space_group": "P3m1", "cell": {"a": 4.067, "c": 11.786}, "sites": [["Gd", "1a", 0, 0, 0], ["Gd", "1a", 0, 0, 0.3149], ["Co", "1b", "1/3", "2/3", 0.1556], ["Si", "1c", "2/3", "1/3", 0.1595], ["I", "1b", "1/3", "2/3", 0.4963], ["I", "1c", "2/3", "1/3", 0.8177]]}}, "values": {"formation_energy_eV_per_atom": -1.128, "energy_above_hull_meV_per_atom": 0, "cohesive_energy_eV_per_atom": 4.68, "band_gap_eV": 0.0, "states_at_fermi_level_per_eV_per_atom": 0.29, "unenhanced_sommerfeld_coefficient_mJ_per_K2_per_mol_of_atoms": 0.7, "density_g_per_cm3": 6.69, "volume_Å3_per_atom": 27.11, "magnetic_order": "ferrimagnetic", "kind_of_order_is_decided_in_this_method": false, "net_moment_μB_per_formula_unit": 13.7, "formation_energy_with_spin_orbit_eV_per_atom": -1.122, "band_gap_with_spin_orbit_eV": 0.0, "states_at_fermi_level_with_spin_orbit_per_eV_per_atom": 0.31, "dimensions_of_bonding": 2, "is_polar": true, "nearest_neighbours_Å": {"Co–Si": 2.33, "Gd–Co": 2.99, "Gd–Si": 2.99, "Gd–I": 3.16}, "neighbours": {"Gd1": "3 Co at 2.99 Å, 3 Si at 3.04 Å and 3 I at 3.16 Å", "Gd2": "3 Si at 2.99 Å, 3 Co at 3.04 Å and 3 I at 3.16 Å", "Co": "3 Si at 2.33 Å and 6 Gd (3 at 2.99 and 3 at 3.04 Å)", "Si": "3 Co at 2.33 Å and 6 Gd (3 at 2.99 and 3 at 3.04 Å)", "I1": "3 Gd at 3.16 Å [IGd₃ trigonal pyramid]", "I2": "3 Gd at 3.16 Å [IGd₃ trigonal pyramid]"}, "shortest_distances_of_other_pairs_Å": {"Gd–Gd": 3.83}, "lowest_mixture_of_other_formulas": [{"formula": "Gd3SiI3", "space_group": "I4_132", "share_of_atoms": 0.522, "formation_energy_eV_per_atom": -1.314, "structure_is_by_analogy": true}, {"formula": "GdCo2Si2", "space_group": "I4/mmm", "share_of_atoms": 0.23, "formation_energy_eV_per_atom": -0.745, "structure_is_from": "the Materials Project"}, {"formula": "GdI2", "space_group": "R3m", "share_of_atoms": 0.165, "formation_energy_eV_per_atom": -1.533, "structure_is_from": "Alexandria"}, {"formula": "Gd2Co17", "space_group": "R-3m", "share_of_atoms": 0.083, "formation_energy_eV_per_atom": -0.062}], "energy_above_that_mixture_meV_per_atom": -13}, "notes_on_the_results": {"notes": ["DFT reaches this structure both by itself and after a learned potential has taken the relaxation's first steps. No distortion of lower symmetry was looked for, except any that an order of spins or orbitals brings, so the crystal may be unstable against one.", "Through its 3 I, each Gd shares corners with 6 Gd (Gd–I–Gd 79°). That count leaves out Co and Si.", "The strongest bonds, judged by their lengths, form layers, and the shortest contact between those is I–I at 4.18 Å.", "The formation energy is relative to ferromagnetic hcp Gd, ferromagnetic fcc Co (lower in r²SCAN+rVV10 than its usual form), diamond Si and solid I₂.", "The magnetic order is undecided, since the lowest states are too close to rank with confidence.", "Its electrons could fill whole bands, but these overlap the next by at least 1.37 eV."]}, "run_times": {"relaxation_and_ground_state": ["The learned potential PET-OMat, first guess at the structure, which DFT may not use (6 atoms): 7 s on 4 vCPUs (AMD EPYC).", "r²SCAN+rVV10 single point, 11 runs (6 atoms, spin-polarised): from 10 s (72 k-points) to 26 s (225 k-points, light settings) on 4 vCPUs, summing to 3.0 min.", "r²SCAN+rVV10 single point, 12 runs (12 atoms, spin-polarised, light settings): from 9 s to 98 s (both of those: 144 k-points) on 16 vCPUs (Intel Xeon), summing to 7.0 min.", "r²SCAN+rVV10 relaxation, 7 runs (spin-polarised): from 10 s (6 atoms, 144 k-points, 5 steps) to 81 s (12 atoms, 288 k-points, 4 steps) on 16 vCPUs (Intel Xeon), summing to 4.5 min.", "r²SCAN+rVV10 single point, 2 runs (6 atoms, spin-polarised): 56 s (288 k-points, light settings) and 2.0 min (72 k-points) on 4 vCPUs.", "r²SCAN+rVV10 single point with band energies (6 atoms, 576 k-points, bands at 172 k-points, spin-polarised): 50 s on 16 vCPUs (Intel Xeon).", "r²SCAN+rVV10 single point with density of states (6 atoms, 144 k-points, 1,152-point k-mesh for the density of states, spin-polarised): 15 s on 16 vCPUs (Intel Xeon).", "r²SCAN+rVV10+SOC single point with density of states (6 atoms, 144 k-points, 1,152-point k-mesh for the density of states): 50 s on 16 vCPUs (Intel Xeon).", "Together these used 4.0 vCPU-hours."]}}